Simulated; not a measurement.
{"formula": "Sc2Rh5Si3", "space_group": "Cmc2_1", "property": "Bader charges", "method": {"name": "r²SCAN, with Bader's analysis of the density", "program": "our DFT code", "known_error": "In our tests on over 100 crystals, our DFT code's and VASP's mean charges of an element differed by 0.01 e in the median, and by about 0.3 e at most, in perchlorates, where our DFT code's match a calculation with all the electrons."}, "notes": ["Sites are numbered by element in the order of the structure's list, and are given only where an element's atoms differ by 0.05 e or more.", "A Bader charge is not an oxidation state: in a salt it's usually smaller, and in an alloy it also counts how the atoms share the space.", "Our own script averages the atoms' charges, and gives any maximum of the density on a bond between two like atoms of a non-metal or metalloid to those atoms.", "Electrons between the atoms, as in an electride, count as an atom's unless the density has a maximum there."], "structure": {"cell": {"a": 3.937, "b": 23.482, "c": 6.361}, "sites": [["Sc", "4a", 0, 0.019, 0], ["Sc", "4a", 0, 0.3258, 0.0141], ["Rh", "4a", 0, 0.0979, 0.3574], ["Rh", "4a", 0, 0.2072, 0.8165], ["Rh", "4a", 0, 0.208, 0.2384], ["Rh", "4a", 0, 0.3716, 0.5271], ["Rh", "4a", 0, 0.4449, 0.1594], ["Si", "4a", 0, 0.1097, 0.7493], ["Si", "4a", 0, 0.2708, 0.5267], ["Si", "4a", 0, 0.4545, 0.7864]], "relaxed_in": "r²SCAN", "starting_structure": "a calculated one from the Alexandria database"}, "values": {"mean_charges_e": {"Sc": 1.63, "Rh": -0.96, "Si": 0.52}, "charges_of_unlike_sites_e": {"Rh1": -1.02, "Rh2": -1.09, "Rh3": -0.9, "Rh4": -0.55, "Rh5": -1.26, "Si1": 0.36, "Si2": 0.91, "Si3": 0.28}, "mean_basin_volumes_Å3": {"Sc": 10.1, "Rh": 18.3, "Si": 11.9}}, "ground_state": {"method": "r²SCAN", "program": "our DFT code", "energy_above_hull_meV_per_atom": 42, "magnetic_order": "none"}, "run_times": {"this_property": ["Our DFT code, r²SCAN single point with Bader charges (20 atoms, 360 k-points): 51 s on 16 vCPUs (AMD EPYC)."]}}